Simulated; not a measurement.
{"formula": "Cu2P7", "space_group": "C2/m", "property": "orbital make-up of the electronic states", "method": {"name": "r²SCAN, with Löwdin's projections of the states", "program": "our DFT code", "known_error": "In our tests on 61 crystals, our DFT code and VASP agreed within 0.05 eV on a centre and 1 point on a share nine times in ten, but another choice of orbitals often changes a share by 10 to 60% of itself, and typically moves a centre by 0.1 eV, or by 0.3 for an early metal's d and 0.7 for a metal's p."}, "notes": ["Our DFT code projects the states on free atoms' orbitals, made orthogonal by Löwdin's method, and our own script averages over energy, so counts and shares are approximate.", "A shell's centre is the mean energy of the middle 80% of its filled states, over all its element's atoms, and its marks are the means around their 10% and 90% points. Its count includes its share of the bonds, so a formally empty shell has one too.", "Energies are from the valence-band top, and states are counted down to −12 eV, or −17 for P 3p. A shell may have gaps between its marks, so its centre is a mean and needn't be a level. Weight in a distant band can pull a mark far out, and the centre too.", "The shares of the highest filled and the lowest empty state are means over any states that are degenerate with them. Those within 0.3 eV can differ, since a flatter band nearby can outweigh that state.", "The rest of the states lies in shells that aren't named, such as most elements' outer s, or in no orbital, as between the atoms. Most metals' empty p shells aren't projected on, so their neighbours' counts and shares take in part of that weight."], "structure": {"cell": {"a": 12.646, "b": 7.243, "c": 14.646, "beta": 107.51}, "sites": [["Cu", "4i", 0.0337, 0, 0.3557], ["Cu", "4i", 0.1562, 0, 0.9669], ["Cu", "4i", 0.2813, 0, 0.5732], ["Cu", "4i", 0.3809, 0, 0.2061], ["P", "4i", 0.1042, 0, 0.796], ["P", "4i", 0.2233, 0, 0.4074], ["P", "4i", 0.3462, 0, 0.0442], ["P", "4i", 0.472, 0, 0.6445], ["P", "8j", 0.0192, 0.2538, 0.5781], ["P", "8j", 0.0924, 0.2646, 0.0181], ["P", "8j", 0.1195, 0.3425, 0.1692], ["P", "8j", 0.2017, 0.2422, 0.6225], ["P", "8j", 0.2053, 0.2346, 0.7758]], "relaxed_in": "r²SCAN", "starting_structure": "a calculated one from the Materials Project"}, "values": {"filled_shells": {"Cu 3d": {"electrons_per_atom": 9.7, "centre_eV": -2.99, "lower_mark_eV": -4.4, "upper_mark_eV": -1.6}, "P 3p": {"electrons_per_atom": 3.5, "centre_eV": -4.79, "lower_mark_eV": -10.4, "upper_mark_eV": -1.3}}, "shares_within_0.3_eV_of_the_valence_band_top_percent": {"P 3p": 59, "Cu 3d": 25, "the rest": 16}, "shares_within_0.3_eV_of_the_conduction_band_bottom_percent": {"P 3p": 64, "Cu 3d": 7, "the rest": 29}, "shares_of_the_highest_filled_state_percent": {"P 3p": 54, "Cu 3d": 27, "the rest": 19}, "shares_of_the_lowest_empty_state_percent": {"P 3p": 59, "Cu 3d": 11, "the rest": 29}}, "ground_state": {"method": "r²SCAN", "program": "our DFT code", "energy_above_hull_meV_per_atom": 0, "magnetic_order": "none"}, "notes_on_the_results": {"notes": ["The remaining notes are on the crystal's structure and ground state.", "At its size, the gap in r²SCAN is typically 20 to 40% too narrow, by our tests, and can be under half the real one."]}, "run_times": {"this_property": ["Our DFT code, r²SCAN single point with density of states (36 atoms, 5×5×5 k-mesh, 9×9×9 k-mesh for the density of states): 3.6 min on 16 vCPUs (AMD EPYC)."]}}